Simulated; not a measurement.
{"material": "amorphous SiO₂/largely crystalline HfO₂ with an oxide layer of 50% Ce and 50% Po", "family": "dipole layers between amorphous silica and largely crystalline hafnia", "design": {"dopant": "Ce", "codopant": "Po", "share": 50}, "added_cations_1e14_per_cm2": {"Ce": 3.63, "Po": 3.63}, "method": "Learned potentials made this structure. NEP89 quenched the two films, and PET-MAD relaxed them, and then, with every mass set to 25 u, melted the middle of the stack at 5000 K, held it at 3200 K for 4.5 ps, cooled it to 1400 K in 9 ps and then to 100 K, and relaxed it. r²SCAN at 500 eV (PAW, Γ point, dipole correction) then relaxed it for up to 12 steps, towards 0.12 eV/Å. Atoms tagged 0 stayed where the potentials put them, and those tagged 2 moved as one body. The undoped stacks' and crystalline oxides' values were calculated beforehand in the DFT code, with the same PAW files. A threshold shift is the vacuum step of a blank, which is the same stack with a layer of HfO₂, less this stack's.", "check_against_measurements": "This method missed its check: for six elements, differences between mean shifts were 0.32 V off, where 0.25 was allowed and predicting no change gives 0.44. That supports a large change's direction, and not its size. The other quantities are unchecked. No measured shift was compared for Ce. No measured shift was compared for Po.", "limits": "There is no silicon channel, gate metal or fixed charge, and the layer was put at the interface by hand. The potentials have no explicit long-range electrostatics. PET-MAD's energies favour large dipoles more than r²SCAN's do, so it probably exaggerates differences between layers. The slab's free faces can set its gap. The melt's height is fixed by an assumed volume for each oxide, which the added thickness mostly repeats.", "note": "This is one small glass. Its step scatters from glass to glass by 0.6 to 1.2 V, depending on the layer, so only the mean of many is a prediction. A state's shares are as the DFT code divides it among the atoms, and another division would give other shares.", "zero_of_the_shifts": "The blank only adds HfO₂ to HfO₂, which should shift nothing, yet its vacuum step lies 0.26 ± 0.05 V from that of the stack with no layer, for an unknown cause. So the zero of these shifts is unsure by about that much, and those from the blank were mostly more negative than the measured ones.", "threshold_shift_of_all_cells_V": {"mean": -0.741, "standard_error": 0.06, "cells": 122, "mean_from_the_stack_with_no_layer": -0.474}, "r2SCAN": {"vacuum_step_hafnia_less_silica_eV": 0.382, "slab_gap_eV": 0.541, "highest_filled_state_shares": {"O": 0.95, "Si": 0.0, "Hf": 0.05, "Ce": 0.0, "Po": 0.0}, "lowest_empty_state_shares": {"O": 0.05, "Si": 0.0, "Hf": 0.0, "Ce": 0.95, "Po": 0.0}, "threshold_shift_V": -1.156, "largest_force_left_eV_per_angstrom": 0.036, "dopants": {"Ce": {"effective_coordination_number": 5.11, "oxygen_bond_angstrom": 2.231, "share_of_its_oxygens_on_Si": 0.32, "share_of_its_oxygens_on_Hf": 0.59}, "Po": {"effective_coordination_number": 4.1, "oxygen_bond_angstrom": 2.118, "share_of_its_oxygens_on_Si": 0.56, "share_of_its_oxygens_on_Hf": 0.5}}, "Si_O_Si_bridges": 40, "oxygens_on_one_Si": 17, "O_O_bonds": 0}, "structure_from_the_learned_potentials": {"cell_angstrom": [10.5, 10.5, 30.0], "elements": "O O O O O O Si O O O O Si O Si O O O O O O Si Si O O O Si O O Si Si O O Si O O O Si Si O O O Si O Si O Si O O O O O Si Si Si O O Si Si O Si O Si O Si O O O Si O O O Si O O O Hf O O O Hf Hf Hf O O O Hf Hf O O O O O O O O O O O Hf O O Hf O Hf O Hf O O Hf Hf O O Hf O O Hf Hf Hf O O O O O Hf Hf Hf O O O O O O Hf O O O Hf Hf O O Hf Hf O O O O O O O O O O O O Ce Ce O Po Ce O Po O Po O O O Ce Po", "tags": "100011010110110101000100011010111101001101001011100110001101101100100010121122221211212212122221111112212112212121122112222121111212211211122212111111111111111111111111", "positions_angstrom": [[10.261, 4.788, 12.66], [0.661, 9.747, 8.417], [6.392, 0.08, 6.152], [7.056, 6.276, 8.042], [8.948, 1.65, 12.426], [6.547, 4.514, 9.922], [3.548, 4.322, 8.664], [0.886, 1.082, 13.469], [1.014, 5.761, 5.794], [1.85, 8.818, 10.599], [6.6, 7.818, 13.006], [2.032, 4.522, 6.093], [4.403, 9.156, 13.604], [6.813, 9.275, 10.187], [0.21, 8.219, 6.299], [8.662, 2.198, 9.75], [8.786, 9.761, 7.142], [3.632, 5.442, 9.828], [6.623, 9.384, 8.566], [3.448, 2.837, 9.311], [7.683, 5.137, 8.973], [5.182, 8.323, 12.413], [4.848, 4.446, 7.695], [6.923, 8.059, 6.217], [3.56, 4.6, 5.441], [10.411, 5.978, 9.738], [4.852, 4.422, 11.927], [0.083, 6.417, 8.206], [1.62, 10.125, 9.682], [8.781, 2.547, 8.166], [7.554, 0.1, 10.757], [2.37, 5.344, 12.164], [1.616, 1.82, 14.833], [3.174, 6.752, 15.208], [0.452, 0.403, 6.039], [1.477, 2.943, 11.859], [10.4, 6.648, 6.595], [6.131, 1.59, 6.72], [0.76, 4.677, 10.147], [9.907, 9.043, 12.072], [1.228, 3.154, 5.644], [1.064, 4.457, 11.746], [7.602, 1.926, 7.279], [0.953, 1.858, 6.605], [0.232, 6.968, 11.01], [5.069, 4.354, 6.088], [8.827, 5.699, 10.004], [7.693, 7.975, 10.524], [6.644, 2.468, 11.517], [2.431, 1.623, 7.215], [10.278, 2.245, 7.659], [1.671, 1.374, 12.005], [7.98, 1.592, 11.102], [3.51, 1.493, 8.407], [5.62, 2.829, 5.768], [5.017, 1.381, 7.873], [7.054, 4.977, 15.996], [6.384, 4.073, 11.482], [8.871, 6.285, 6.109], [3.798, 5.587, 11.434], [0.947, 0.702, 10.708], [7.275, 6.494, 6.45], [7.426, 4.842, 12.436], [0.844, 8.32, 11.767], [2.263, 4.556, 7.705], [8.531, 4.134, 8.034], [5.419, 9.19, 11.046], [10.399, 9.663, 6.972], [6.222, 5.468, 5.695], [3.064, 0.186, 9.216], [1.562, 8.377, 13.22], [7.186, 9.444, 7.031], [8.542, 2.349, 18.334], [4.105, 10.225, 24.546], [9.943, 10.452, 17.975], [1.42, 10.055, 17.667], [9.341, 2.578, 22.545], [7.601, 7.785, 24.501], [7.607, 10.227, 24.549], [5.852, 3.826, 24.129], [6.004, 2.369, 20.482], [7.604, 1.167, 23.024], [0.94, 8.888, 15.868], [7.664, 1.224, 20.843], [4.102, 2.532, 24.496], [2.263, 2.066, 20.209], [4.107, 6.412, 23.023], [9.354, 0.048, 22.735], [7.178, 4.482, 17.528], [4.101, 4.975, 24.554], [3.841, 4.398, 16.776], [2.347, 2.572, 22.544], [0.607, 4.972, 24.559], [9.349, 7.826, 22.543], [5.856, 0.049, 22.732], [2.974, 2.713, 14.449], [3.331, 9.276, 16.884], [5.664, 1.892, 18.545], [7.474, 5.176, 19.55], [7.458, 6.628, 20.89], [0.106, 4.74, 17.291], [5.856, 9.077, 24.121], [5.85, 2.575, 22.541], [6.83, 2.16, 16.854], [7.602, 4.977, 24.558], [9.254, 2.518, 20.306], [5.093, 1.354, 15.976], [0.597, 2.53, 24.499], [9.351, 3.827, 24.133], [5.877, 7.897, 20.354], [5.856, 5.296, 22.739], [5.54, 4.245, 19.837], [7.604, 6.415, 23.029], [6.884, 9.142, 19.135], [4.145, 1.491, 20.878], [2.358, 9.074, 24.122], [0.608, 6.409, 23.026], [10.162, 2.712, 17.113], [9.468, 4.644, 19.793], [2.363, 7.821, 22.537], [7.596, 2.534, 24.502], [4.111, 7.783, 24.494], [9.355, 5.3, 22.747], [2.346, 7.743, 20.353], [4.104, 1.163, 23.021], [0.865, 5.015, 19.277], [4.194, 8.995, 19.777], [2.578, 4.023, 19.829], [0.507, 1.425, 20.95], [0.612, 7.78, 24.493], [9.455, 7.42, 14.167], [2.355, 5.294, 22.736], [9.355, 9.078, 24.127], [0.568, 2.826, 18.956], [8.651, 2.194, 15.751], [0.605, 10.221, 24.552], [2.8, 8.66, 14.935], [8.342, 9.398, 17.664], [3.197, 0.958, 12.147], [2.352, 0.046, 22.733], [0.603, 1.162, 23.026], [2.353, 3.826, 24.129], [4.119, 6.639, 20.822], [5.856, 7.824, 22.537], [2.76, 0.331, 14.827], [1.338, 9.015, 19.3], [7.592, 3.656, 20.818], [8.621, 9.548, 15.603], [1.061, 1.348, 16.328], [5.952, 6.597, 18.803], [0.433, 3.153, 14.886], [6.454, 3.633, 15.261], [8.938, 7.371, 17.394], [4.302, 7.015, 11.959], [9.956, 9.672, 14.216], [4.175, 5.36, 18.739], [5.936, 6.113, 15.672], [4.252, 5.041, 14.964], [8.381, 6.949, 12.259], [2.271, 6.465, 18.676], [9.084, 3.316, 13.836], [6.942, 0.167, 17.09], [10.136, 6.551, 16.014], [0.873, 6.394, 20.826], [2.681, 0.882, 18.606], [8.563, 5.256, 15.376], [4.81, 10.358, 18.136], [4.409, 1.148, 13.978]]}, "structure_after_r2SCAN": {"cell_angstrom": [10.5, 10.5, 30.0], "elements": "O O O O O O Si O O O O Si O Si O O O O O O Si Si O O O Si O O Si Si O O Si O O O Si Si O O O Si O Si O Si O O O O O Si Si Si O O Si Si O Si O Si O Si O O O Si O O O Si O O O Hf O O O Hf Hf Hf O O O Hf Hf O O O O O O O O O O O Hf O O Hf O Hf O Hf O O Hf Hf O O Hf O O Hf Hf Hf O O O O O Hf Hf Hf O O O O O O Hf O O O Hf Hf O O Hf Hf O O O O O O O O O O O O Ce Ce O Po Ce O Po O Po O O O Ce Po", "tags": "100011010110110101000100011010111101001101001011100110001101101100100010121122221211212212122221111112212112212121122112222121111212211211122212111111111111111111111111", "positions_angstrom": [[10.244, 4.726, 12.619], [0.661, 9.747, 8.417], [6.392, 0.08, 6.152], [7.056, 6.276, 8.042], [8.91, 1.578, 12.36], [6.539, 4.499, 9.898], [3.548, 4.322, 8.664], [0.839, 0.912, 13.347], [1.014, 5.761, 5.794], [1.84, 8.812, 10.578], [6.658, 7.69, 12.978], [2.032, 4.522, 6.093], [4.435, 8.988, 13.56], [6.844, 9.176, 10.17], [0.21, 8.219, 6.299], [8.654, 2.155, 9.728], [8.786, 9.761, 7.142], [3.624, 5.45, 9.812], [6.623, 9.384, 8.566], [3.448, 2.837, 9.311], [7.683, 5.137, 8.973], [5.24, 8.176, 12.386], [4.848, 4.446, 7.695], [6.923, 8.059, 6.217], [3.56, 4.6, 5.441], [10.429, 5.925, 9.718], [4.828, 4.286, 11.86], [0.083, 6.417, 8.206], [1.62, 10.116, 9.662], [8.781, 2.547, 8.166], [7.565, 0.006, 10.738], [2.378, 5.235, 12.154], [1.618, 1.576, 14.713], [3.089, 6.47, 15.039], [0.452, 0.403, 6.039], [1.443, 2.868, 11.846], [10.4, 6.648, 6.595], [6.131, 1.59, 6.72], [0.779, 4.622, 10.117], [9.917, 9.001, 12.069], [1.228, 3.154, 5.644], [1.042, 4.385, 11.728], [7.602, 1.926, 7.279], [0.953, 1.858, 6.605], [0.253, 6.926, 10.963], [5.069, 4.354, 6.088], [8.85, 5.632, 10.005], [7.731, 7.883, 10.488], [6.6, 2.361, 11.418], [2.431, 1.623, 7.215], [10.278, 2.245, 7.659], [1.618, 1.291, 11.919], [7.959, 1.509, 11.045], [3.51, 1.493, 8.407], [5.62, 2.829, 5.768], [5.017, 1.381, 7.873], [6.992, 4.625, 15.748], [6.372, 3.968, 11.432], [8.871, 6.285, 6.109], [3.798, 5.483, 11.417], [0.865, 0.697, 10.607], [7.275, 6.494, 6.45], [7.42, 4.705, 12.394], [0.834, 8.273, 11.726], [2.263, 4.556, 7.705], [8.531, 4.134, 8.034], [5.449, 9.059, 11.028], [10.399, 9.663, 6.972], [6.222, 5.468, 5.695], [3.064, 0.186, 9.216], [1.576, 8.223, 13.149], [7.186, 9.444, 7.031], [8.566, 2.033, 18.073], [4.199, 9.749, 24.286], [9.951, 10.124, 17.863], [1.428, 9.725, 17.567], [9.435, 2.103, 22.284], [7.695, 7.309, 24.24], [7.701, 9.752, 24.289], [5.946, 3.35, 23.868], [6.104, 1.992, 20.249], [7.698, 0.692, 22.763], [0.933, 8.572, 15.782], [7.751, 0.805, 20.544], [4.197, 2.056, 24.236], [2.358, 1.708, 20.027], [4.201, 5.937, 22.762], [9.448, -0.427, 22.475], [7.094, 4.069, 17.263], [4.196, 4.5, 24.294], [3.722, 4.048, 16.555], [2.441, 2.096, 22.283], [0.701, 4.496, 24.298], [9.443, 7.35, 22.283], [5.95, -0.426, 22.471], [2.978, 2.463, 14.333], [3.342, 8.976, 16.735], [5.683, 1.587, 18.287], [7.557, 4.756, 19.306], [7.538, 6.199, 20.625], [0.101, 4.475, 17.082], [5.951, 8.602, 23.861], [5.944, 2.1, 22.28], [6.867, 1.8, 16.618], [7.696, 4.501, 24.298], [9.334, 2.096, 20.089], [5.164, 1.012, 15.709], [0.691, 2.054, 24.239], [9.445, 3.351, 23.873], [5.943, 7.454, 20.142], [5.95, 4.821, 22.478], [5.642, 3.866, 19.641], [7.698, 5.94, 22.768], [6.898, 8.811, 19.026], [4.249, 1.039, 20.588], [2.452, 8.598, 23.861], [0.702, 5.934, 22.766], [10.196, 2.426, 16.933], [9.54, 4.238, 19.532], [2.457, 7.346, 22.276], [7.691, 2.058, 24.241], [4.205, 7.307, 24.234], [9.45, 4.824, 22.486], [2.43, 7.337, 20.131], [4.198, 0.688, 22.761], [0.942, 4.65, 19.056], [4.229, 8.563, 19.58], [2.663, 3.649, 19.595], [0.602, 1.007, 20.679], [0.707, 7.305, 24.233], [9.511, 7.234, 14.056], [2.45, 4.818, 22.476], [9.449, 8.603, 23.866], [0.653, 2.458, 18.7], [8.725, 1.789, 15.476], [0.699, 9.745, 24.292], [2.804, 8.416, 14.849], [8.346, 9.069, 17.604], [3.13, 0.82, 12.003], [2.446, -0.43, 22.472], [0.697, 0.686, 22.766], [2.447, 3.35, 23.868], [4.199, 6.199, 20.561], [5.951, 7.349, 22.276], [2.728, 0.09, 14.666], [1.38, 8.644, 19.152], [7.697, 3.248, 20.606], [8.564, 9.152, 15.536], [1.012, 0.999, 16.144], [6.042, 6.218, 18.542], [0.471, 2.94, 14.802], [6.587, 3.26, 14.933], [9.015, 7.068, 17.318], [4.351, 6.872, 11.972], [9.946, 9.52, 14.243], [4.258, 4.963, 18.524], [5.826, 5.713, 15.458], [4.088, 4.749, 14.787], [8.43, 6.782, 12.236], [2.33, 6.09, 18.431], [9.07, 3.133, 13.791], [6.942, -0.182, 16.97], [10.147, 6.283, 15.891], [0.955, 5.97, 20.586], [2.732, 0.537, 18.403], [8.512, 5.044, 15.228], [4.837, 10.029, 18.044], [4.382, 0.889, 13.806]]}, "run_times": ["melt and quench of 2 cells with the learned potential PET-MAD, 64 runs (168 atoms): 2,161 to 6,933 s each on 4 vCPUs (AMD EPYC, Intel Xeon).", "r²SCAN relaxation, 127 runs (168 atoms): 713 to 6,654 s each on 16 vCPUs (AMD EPYC, Intel Xeon).", "HSE06 single point, 4 runs (168 atoms): 959 to 1,657 s each on 16 vCPUs (AMD EPYC, Intel Xeon).", "r²SCAN relaxation, with no result as it passed its time limit: 21,604 s on 16 vCPUs (Intel Xeon)."]}